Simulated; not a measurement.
{"formula": "Hf4Ni3Al16", "space_group": "P4/mmm", "property": "orbital make-up of the electronic states", "method": {"name": "r²SCAN, with Löwdin's projections of the states", "program": "our DFT code", "known_error": "In our tests on 61 crystals, our DFT code and VASP agreed within 0.05 eV on a centre and 1 point on a share nine times in ten, but another choice of orbitals often changes a share by 10 to 60% of itself, and typically moves a centre by 0.1 eV, or by 0.3 for an early metal's d and 0.7 for a metal's p."}, "notes": ["Our DFT code projects the states on free atoms' orbitals, made orthogonal by Löwdin's method, and our own script averages over energy, so counts and shares are approximate.", "A shell's centre is the mean energy of the middle 80% of its filled states, over all its element's atoms, and its marks are the means around their 10% and 90% points. Its count includes its share of the bonds, so a formally empty shell has one too.", "Energies are from the Fermi level, and states are counted down to −12 eV, or −17 for Hf 5d and Al 3p. A shell may have gaps between its marks, so its centre is a mean and needn't be a level. Weight in a distant band can pull a mark far out, and the centre too.", "Densities of states are of both spins, and are converged to about 5%, except beside narrow peaks and in dips. Those at the Fermi level are averaged over about 0.1 eV, so beside a steep edge they take in its tail.", "The rest of the states lies in shells that aren't named, such as most elements' outer s, or in no orbital, as between the atoms. Most metals' empty p shells aren't projected on, so their neighbours' counts and shares take in part of that weight.", "These states are calculated without spin–orbit coupling, which would split Hf 5d."], "values": {"filled_shells": {"Hf 5d": {"electrons_per_atom": 3.4, "centre_eV": -2.97, "lower_mark_eV": -6.3, "upper_mark_eV": -0.6}, "Ni 3d": {"electrons_per_atom": 9.0, "centre_eV": -3.08, "lower_mark_eV": -4.2, "upper_mark_eV": -1.8}, "Al 3p": {"electrons_per_atom": 2.2, "centre_eV": -4.26, "lower_mark_eV": -8.3, "upper_mark_eV": -1.4}}, "states_at_the_fermi_level_per_eV_per_atom": 0.39, "mean_states_per_eV_per_atom_in_ranges_from_the_fermi_level": {"−1.5 to 0 eV": 0.29, "−0.3 to 0 eV": 0.35, "0 to 0.3 eV": 0.41, "0 to 1.5 eV": 0.49}, "shares_at_the_fermi_level_percent": {"Al 3p": 34, "Hf 5d": 33, "Ni 3d": 12, "the rest": 21}, "states_at_the_fermi_level_per_eV_per_atom_of_its_element": {"Hf 5d": 0.74, "Ni 3d": 0.34, "Al 3p": 0.19}}, "structure": {"cell": {"a": 5.848, "c": 10.763}, "sites": [["Hf", "4i", 0, 0.5, 0.1884], ["Ni", "1a", 0, 0, 0], ["Ni", "2e", 0, 0.5, 0.5], ["Al", "2g", 0, 0, 0.2158], ["Al", "2h", 0.5, 0.5, 0.1957], ["Al", "4j", 0.2775, 0.2775, 0], ["Al", "8r", 0.2555, 0.2555, 0.378]], "relaxed_in": "r²SCAN", "starting_structure": "a calculated one from the Alexandria database"}, "ground_state": {"method": "r²SCAN", "program": "our DFT code", "energy_above_hull_meV_per_atom": 101, "magnetic_order": "none"}, "notes_on_the_results": {"notes": ["Within 1.5 eV of the Fermi level the density of states, per eV and atom and averaged over about 0.1 eV, is highest (0.59) at +1.15 eV. Within 1.5 eV of the Fermi level it is lowest (0.20) at −0.75 eV."]}, "run_times": {"this_property": ["Our DFT code, r²SCAN single point with density of states (23 atoms, 144 k-points, 726-point k-mesh for the density of states): 40 s on 16 vCPUs (Intel Xeon)."]}}